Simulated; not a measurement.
{"formula": "Ba3WN4", "space_group": "Pbca", "property": "relaxed structure and formation energy", "method": {"name": "r²SCAN", "program": "dft", "known_error": "On compounds other than oxides and halides in our tests, it missed measured formation enthalpies by 0.06 eV per atom and volumes by 1.6% on average. Its competing phases and elements may have used one too. Put on one zero, their energies agreed within 0.13 meV per atom in nine of ten, but about one magnetic run in fifty ended in another state."}, "notes": ["A learned potential took the relaxation's first steps, and DFT finished it. No distortion of lower symmetry was looked for, except any that an order of spins or orbitals brings, so the crystal may be unstable against one.", "The values with spin–orbit coupling rest on a further run, with no atom moved. All the others leave it out.", "The hull is built from a list of measured and predicted phases of these elements, in the same method. Most of those were relaxed by a learned potential and then loosely by DFT, which in a few left the potential's cell as it was.", "In our tests the cohesive energies of 22 transition metals missed by 0.4 eV per atom on average, and a compound carries its elements' errors in proportion.", "A label such as Ba1 counts that element's sites, in the structure's order.", "The formation energy is relative to bcc Ba, bcc W and N₂ molecules.", "Our list of phases has no other structure of this formula, so none was compared.", "The gap in r²SCAN is typically 20 to 30% too narrow, by our tests."], "values": {"formation_energy_eV_per_atom": -1.139, "energy_above_hull_meV_per_atom": 0, "cohesive_energy_eV_per_atom": 5.29, "band_gap_eV": 2.26, "gap_is_direct": true, "least_direct_gap_eV": 2.26, "density_g_per_cm3": 6.24, "volume_Å3_per_atom": 21.68, "magnetic_order": "none", "formation_energy_with_spin_orbit_eV_per_atom": -1.134, "band_gap_with_spin_orbit_eV": 2.25, "least_direct_gap_with_spin_orbit_eV": 2.25, "dimensions_of_bonding": 3, "is_polar": false, "nearest_neighbours_Å": {"W–N": 1.86, "Ba–N": 2.69}, "neighbours": {"Ba1": "6 N at 2.69 to 3.25 Å", "Ba2": "7 N (6 at 2.75 to 3.15 and 1 at 3.66 Å) and 2 W at 3.47 and 3.51 Å [1 more N at 3.97 Å]", "Ba3": "8 N (3 at 2.70 to 2.81 and 5 at 3.20 to 3.74 Å) and 2 W at 3.46 and 3.64 Å [1 more N at 4.47 Å]", "W": "4 N (1 at 1.86, 1 at 1.87 and 2 at 1.88 Å) [WN₄ tetrahedron, angles 106 to 112°]", "N1": "1 W at 1.88 Å and 5 Ba at 2.69 to 3.37 Å", "N2": "1 W at 1.86 Å and 5 Ba (3 at 2.69 to 2.79, 1 at 3.15 and 1 at 3.74 Å)", "N3": "1 W at 1.87 Å and 5 Ba (4 at 2.72 to 2.94 and 1 at 3.64 Å)", "N4": "1 W at 1.88 Å and 6 Ba (4 at 2.70 to 3.25 and 2 at 3.66 to 3.67 Å)"}, "shortest_distances_of_other_pairs_Å": {"Ba–Ba": 3.76}, "lowest_mixture_of_other_formulas": [{"formula": "Ba5WN5", "space_group": "C2/m", "share_of_atoms": 0.625, "formation_energy_eV_per_atom": -0.988, "structure_is_by_analogy": true}, {"formula": "Ba2W2N5", "space_group": "C2/m", "share_of_atoms": 0.307, "formation_energy_eV_per_atom": -0.921, "structure_is_from": "Alexandria"}, {"formula": "BaN2", "space_group": "C2/c", "share_of_atoms": 0.068, "formation_energy_eV_per_atom": -0.68, "structure_is_from": "the Materials Project"}], "energy_above_that_mixture_meV_per_atom": -193}, "structure": {"cell": {"a": 10.433, "b": 12.2, "c": 10.902}, "sites": [["Ba", "8c", 0.0319, 0.1051, 0.1249], ["Ba", "8c", 0.1251, 0.6432, 0.0294], ["Ba", "8c", 0.1994, 0.1196, 0.7216], ["W", "8c", 0.1982, 0.1142, 0.4038], ["N", "8c", 0.0731, 0.0161, 0.3472], ["N", "8c", 0.1207, 0.2192, 0.5034], ["N", "8c", 0.1894, 0.5368, 0.506], ["N", "8c", 0.2111, 0.6779, 0.2727]], "relaxed_in": "r²SCAN", "before_relaxation": {"source": "a calculated one from the Materials Project", "space_group": "Pbca", "cell": {"a": 10.49, "b": 12.272, "c": 10.957}, "sites": [["Ba", "8c", 0.0323, 0.1056, 0.1252], ["Ba", "8c", 0.124, 0.6435, 0.03], ["Ba", "8c", 0.2002, 0.1193, 0.723], ["W", "8c", 0.1995, 0.1139, 0.4044], ["N", "8c", 0.0751, 0.0156, 0.3475], ["N", "8c", 0.1221, 0.2193, 0.5028], ["N", "8c", 0.188, 0.5369, 0.5065], ["N", "8c", 0.2095, 0.677, 0.2735]]}}, "notes_on_the_results": {"notes": ["Through its 6 N, Ba1 shares faces with 3 Ba, edges with 5 Ba and 2 W, and corners with 7 Ba (Ba–N–Ba 131 to 160°) and 2 W. Through its 7 N, Ba2 shares faces with 3 Ba, edges with 5 Ba and 3 W, and corners with 10 Ba and 1 W. Through its 8 N, Ba3 shares faces with 4 Ba and 1 W, edges with 4 Ba and 2 W, and corners with 13 Ba and 1 W. Through its 4 N, W shares a face with 1 Ba, edges with 7 Ba, and corners with 4 Ba.", "The relaxed crystal is itself among the listed phases, one from the Materials Project, and the Materials Project or the COD lists a sample in its space group.", "No moments survive from a start with parallel spins.", "The band gap is direct, at a point near k = (0, 0.22, 0). The valence bands are as high at Γ, to within 0.01 eV. Here k is in the reciprocal axes of the conventional cell."]}, "run_times": {"relaxation_and_ground_state": ["The learned potential PET-MAD, first guess at the structure, which DFT may not use (64 atoms): 19 s on 4 vCPUs (Intel Xeon).", "r²SCAN single point, 2 runs (64 atoms): 36 s (4 k-points) and 89 s (8 k-points, spin-polarised) on 4 vCPUs (Intel Xeon 6975P-C).", "r²SCAN single point (64 atoms, 36 k-points): 3 s on one H100 GPU.", "r²SCAN relaxation (64 atoms, 8 k-points, 7 steps): 39 s on 16 vCPUs (Intel Xeon).", "r²SCAN single point with band energies (64 atoms, 8 k-points, bands at 47 k-points): 5 s on one H100 GPU.", "r²SCAN single point with band energies (64 atoms, 8 k-points, bands at 12 k-points): 66 s on 4 vCPUs (AMD EPYC 9R45).", "r²SCAN+SOC single point with band energies (64 atoms, 4 k-points, bands at 14 k-points): 6 s on one H100 GPU.", "Together these used 24 vCPU-minutes and 14 s of an H100."]}}